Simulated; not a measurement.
{"fragment": "N2H4", "formula": "H4N2", "covered_by": "CO*, 10 in the cell, or 9.8 a nm²", "face": "Ru(0001)", "about": "Part of a network of reactions for the thermal atomic layer deposition of Ru on itself. The slab was cut from the crystal at rev-vdW-DF2's lattice (a = 2.711, c = 4.276 Å), and is 6.4 Å thick, with its lowest 50% of atoms held. In rev-vdW-DF2's tests of this slab with Cl, CO and an adatom, a finer k-mesh than the energies' moved an energy of adsorption by up to 0.01 eV (0.5%), a wider cell (where the site was the same) by 0.01 eV (0.6%), and more held layers by 0.07 eV (3.3%), where the percentages are of those energies' mean size.", "method": "Plane-wave PAW DFT in our DFT code. rev-vdW-DF2 made the structures and vibrations, from starts that learned potentials proposed, and r²SCAN+rVV10, optB88-vdW and RPBE are single points on those structures. optB88-vdW is close kin to rev-vdW-DF2, so their agreement shows little. RPBE has no dispersion, so it binds large fragments too weakly, to the slab and to each other. A star marks what is adsorbed. Energies are electronic, with no zero-point energy unless they say so. PET-MAD ran with D3 dispersion. The slab is Ru64, with its lowest 32 atoms held, in a cell of 1.02 nm² by 22.5 Å, with a dipole correction. Its k-mesh is 2×2 shifted for structures and 3×3 shifted for energies, which are extrapolated from a Gaussian smearing of 0.2 eV. Each energy had a search for lower electronic states. rev-vdW-DF2's also tested for a magnet, and the other methods have spin only where it found one. In a bond or a structure the slab's atoms are marked (s) and the layer's (l), and z is from the slab's highest atom under the layer alone. Atoms count as bonded within 1.22 times the sum of their covalent radii plus 0.1 Å, and hollows of different stacking aren't told apart. Wavenumbers are with the slab held still, so by the reduced mass the stretch of a bond to one of its atoms is too low, by up to about half where that atom is much the lighter. The layer is held still too, so the stretch of a heavy atom's bond to one of its light atoms can be several times too low. The layer's copies are spectators, and whatever the equation names is added to them. Every structure has that same count, which stay whole on the slab but are arranged anew, and its energy is taken against the layer alone, as its own search arranged it, which needn't be the lowest way. What is added can squeeze the spectators into the rest of a small cell, which can cost more than on a wide face at this coverage. Only a metal atom that is added, bare or in a complex, may bond to spectators, and not if one of its ligands is their like. Any other bond to one counts as another species, and so as another step. Whether such a layer would form, or last at a process's temperature, isn't tested here.", "the_layer_alone_in_rev-vdW-DF2": {"copies_by_their_bonds": {"C to 3 Ru": 7, "C to 1 Ru": 3}}, "known_errors": ["Against 9 binding energies of H, O and small molecules on Ru, Rh and Ir, derived from measurements, the mean absolute error was 0.33 eV (29% of the mean size) in rev-vdW-DF2, 0.49 (43%) in r²SCAN+rVV10, 0.33 (29%) in optB88-vdW and 0.29 (25%) in RPBE. In rev-vdW-DF2, all of them were too strong. RPBE's error is mostly that of NH₃ and two alkanes, which it binds too weakly or not at all. In rev-vdW-DF2, 7 differences between them of over 0.2 eV (0.61 on average) were 25% off, and 100% had the right sign. So rev-vdW-DF2 missed our pass mark (0.2 eV and 25%, with differences under 50% off and 85% right in sign). Trends between faces are barely tested. No measured case had a halogen, a precursor or a large ligand, or was on Mo or a compound.", "That check is of clean faces. Among spectators only two values were checked, water's binding among O on Ru and CO's barrier to burning among O on Rh (with 0.44 of a layer, against the measured 0.5), and the mean absolute error was 0.18 eV (20% of the mean size) in rev-vdW-DF2, 0.33 (37%) in r²SCAN+rVV10, 0.18 (21%) in optB88-vdW and 0.27 (30%) in RPBE. These are too few for a pass.", "A lower arrangement may exist. A fragment that is no step's reactant has seldom had such a start.", "Of 161 random states and tops on covered faces, a search twice as long from another seed found one lower by over 0.1 eV for 29 (18%), by 1.12 eV at most, and only a higher one for 25. It found one for 1 of the 2 that had none.", "In 14 random cases with no spin in the narrower cells, VASP's r²SCAN+rVV10 gave the saddles' heights over their two ends within 0.008 eV of this program's on average (1.0% of their mean size), and 0.04 eV at worst."], "search": "The learned potential PET-MAD relaxed 72 starts, and then 32 changes to the lowest. Some were set aside, as it bonded to a spectator (1 start). Another learned potential relaxed the lowest again. DFT relaxed 4 of the proposed structures.", "reaction": "N2H4(g) → N2H4*", "its_energy_eV": {"covered": {"rev-vdW-DF2": -2.27, "r²SCAN+rVV10": -2.5, "optB88-vdW": -2.22, "RPBE": -0.81, "range": "1.69 eV, 87% of their mean size (0.28 eV without RPBE)", "signs": "agree"}, "clean": {"rev-vdW-DF2": -1.74, "r²SCAN+rVV10": -1.91, "optB88-vdW": -1.68, "RPBE": -0.78}}, "rise_from_the_clean_face_eV": {"rev-vdW-DF2": -0.53, "r²SCAN+rVV10": -0.59, "optB88-vdW": -0.54, "RPBE": -0.03, "range": "0.56 eV, 133% of their mean size (0.06 eV without RPBE)", "signs": "too near zero to tell"}, "in_rev-vdW-DF2": {"bonded": "N to 1 Ru (×2)", "bonded_on_the_clean_face": "N to 1 Ru (×2)", "bonds_to_the_slab_Å": {"N1–Ru(s)": [2.21], "N4–Ru(s)": [2.24]}, "own_bonds_Å": {"N1–H2": 1.03, "N1–H3": 1.03, "N1–N4": 1.47, "N4–H5": 1.03, "N4–H6": 1.03}, "bader_charge_e": 0.35, "bader_charges_e": {"N1": -0.69, "H2": 0.44, "H3": 0.44, "N4": -0.69, "H5": 0.42, "H6": 0.44}, "work_function_eV": {"the_layer_alone": 6.91, "with_it": 6.19}, "wavenumbers_cm-1": "179 229 284 321 423 623 658 910 1132 1188 1205 1366 1533 1559 3218 3235 3303 3331", "to_the_nearest_spectators_Å": ["H6–O(l) 1.93", "H3–O(l) 2.18", "H2–O(l) 2.21"], "structure_Å": "N1 0.00 0.00 2.06; H2 -0.84 0.38 2.52; H3 0.32 -0.82 2.60; N4 1.04 1.03 2.09; H5 1.91 0.57 2.40; H6 0.79 1.76 2.78; Ru(s) -0.30 -0.39 -0.09; Ru(s) 1.07 1.83 0.00; O(l) -0.72 2.96 2.67; O(l) 2.34 -1.66 2.51; O(l) -2.94 1.08 2.67"}, "run_times": ["a search for a fragment's layers with the learned potential PET-MAD (104 atoms): 2,716 s on 16 vCPUs (AMD EPYC).", "anneals by molecular dynamics, and relaxations with a learned potential, and not DFT (84 atoms): 67 s on one shared H100.", "relaxations with a learned potential, and not DFT, 2 runs (84 to 90 atoms): 2 s each on one shared H100.", "rev-vdW-DF2 relaxation of a slab in our DFT code, 8 runs (84 to 90 atoms): 60 to 227 s each on 16 vCPUs (AMD EPYC, Intel Xeon).", "rev-vdW-DF2 single point on a slab in our DFT code, with a search for lower electronic states, 3 runs (84 to 90 atoms): 22 to 318 s each on 16 vCPUs (AMD EPYC, Intel Xeon).", "a search for a fragment's poses with the learned potential PET-MAD (70 atoms): 143 s on 16 vCPUs (AMD EPYC).", "a search for a fragment's poses among spectators with the learned potential PET-MAD (90 atoms): 293 s on 16 vCPUs (AMD EPYC).", "r²SCAN+rVV10 single point on a slab in our DFT code, with a search for lower electronic states, 2 runs (84 to 90 atoms): 137 to 262 s each on 16 vCPUs (AMD EPYC, Intel Xeon).", "optB88-vdW single point on a slab in our DFT code, with a search for lower electronic states, 2 runs (84 to 90 atoms): 42 to 50 s each on 16 vCPUs (AMD EPYC).", "RPBE single point on a slab in our DFT code, with a search for lower electronic states, 2 runs (84 to 90 atoms): 32 to 45 s each on 16 vCPUs (AMD EPYC).", "rev-vdW-DF2 force constants of an adsorbate by finite differences in our DFT code (90 atoms): 723 s on 16 vCPUs (AMD EPYC)."]}